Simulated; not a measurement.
{"formula": "LaNb(PO4)2(SO4)", "space_group": "Cc", "property": "refractive index and optical absorption", "method": {"name": "r²SCAN by independent particles, moved to HSE06's gap, without excitons, local fields, phonons or spin–orbit coupling", "program": "dft", "known_error": "In our tests on 54 crystals with direct gaps over 1.2 eV, it missed the refractive index measured below the gap by 3% on average, while Abbe numbers were about a quarter too high, and absorption near the edge was often only half the measured."}, "notes": ["r²SCAN misplaces the f levels of La, so the transitions from or to them are unreliable.", "The onsets share the error of HSE06's gap. In our tests on 35 oxides of early transition metals to which it gave over 4 eV, HSE06's gap was always wider than the measured one, mostly an edge of absorption, by 1.0 eV on average.", "Coordinates of k are in the reciprocal axes of the conventional cell.", "The remaining notes are on the crystal's structure and ground state.", "The gap in r²SCAN is typically 20 to 30% too narrow, by our tests."], "caution": "The crystal's structure or ground state is in some doubt; see the notes after the results.", "values": {"refractive_index_at_long_wavelengths": 1.71, "electronic_permittivity": 2.91, "refractive_index_at_589_nm": 1.74, "refractive_index_at_589_nm_by_polarisation": {"along b": 1.73, "at 6° from c": 1.74, "nearly perpendicular to the bc plane": 1.77}, "birefringence_at_long_wavelengths": 0.032, "birefringence_at_589_nm": 0.04, "abbe_number": 26, "onset_of_direct_absorption_at_1_per_μm_eV": 4.26, "onset_above_band_gap_eV": 0.24, "onset_of_direct_absorption_at_10_per_μm_eV": 4.45, "direct_absorption_at_589_nm_per_μm": 0, "efficiency_of_an_ideal_solar_cell_0.5_μm_thick_by_direct_absorption_percent": 0.0}, "structure": {"cell": {"a": 15.672, "b": 9.022, "c": 9.307, "beta": 124.98}, "sites": [["La", "4a", -0.006, 0.2481, -0.0089], ["Nb", "4a", 0.2193, 0.2609, 0.6654], ["P", "4a", 0.1425, 0.4775, 0.8586], ["P", "4a", 0.4691, 0.345, 0.855], ["S", "4a", 0.2398, 0.0687, 0.3648], ["O", "4a", 0.0633, 0.4369, 0.2004], ["O", "4a", 0.0672, 0.2406, 0.5092], ["O", "4a", 0.1005, 0.3615, 0.9171], ["O", "4a", 0.1699, 0.1606, 0.2137], ["O", "4a", 0.216, 0.4124, 0.5152], ["O", "4a", 0.2172, 0.3983, 0.8187], ["O", "4a", 0.217, 0.092, 0.8142], ["O", "4a", 0.2229, 0.0914, 0.506], ["O", "4a", 0.3478, 0.097, 0.431], ["O", "4a", 0.3704, 0.2532, 0.8091], ["O", "4a", 0.4635, 0.5039, 0.4166], ["O", "4a", 0.4717, 0.3477, 0.6971]], "relaxed_in": "r²SCAN", "starting_structure": "a calculated one from the Materials Project"}, "ground_state": {"method": "r²SCAN", "program": "dft", "energy_above_hull_meV_per_atom": 62, "magnetic_order": "none"}, "notes_on_the_results": {"notes": ["Every transition is moved up by 1.07 eV, which makes the least direct gap 4.02 eV, as in HSE06. That is also its band gap.", "The transition across r²SCAN's least direct gap, at the zone-boundary point k = (1, 0, 0), is weak: its Kane energy 2|p|²/m is 0.03 eV, as a mean over polarisations. The first transition at that point whose mean Kane energy is 1 eV or more lies 1.12 eV higher.", "Some polarisation reaches 1 per μm at 4.05 eV, and at 4.34 eV all of them do, a spread of 0.28 eV. The first polarisation lies at 7° from c and the last at 10° from c, 16° apart. In between, the strongest absorption falls back to 0.73 per μm, at 4.23 eV.", "Up to 11 eV, the mean ε₂, smoothed by 0.1 eV, has peaks of 2.4 at 5.0 eV, 1.5 at 7.1 eV and 2.1 at 10.2 eV.", "The remaining notes are on the crystal's structure and ground state.", "The crystal's relaxation moved far from the starting structure."]}, "run_times": {"this_property": ["HSE06 single point with band energies (34 atoms, 16 k-points, bands at 3 k-points): 52 s on 16 vCPUs (AMD EPYC).", "r²SCAN single point with independent-particle optics (34 atoms, 3×3×3 k-mesh, 257 bands, k·p interpolation between the k-points): 2.4 min on 4 vCPUs (AMD EPYC).", "r²SCAN single point with independent-particle optics (34 atoms, 3×3×3 k-mesh, 1 k-point for the optics, 90 empty bands): 32 s on 16 vCPUs (AMD EPYC).", "Together these used 32 vCPU-minutes."]}}